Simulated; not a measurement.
{"formula": "Mg3P2", "space_group": "Ia-3", "property": "point defect", "of": {"defect": "O on P's site", "site": ["P", "24d", 0.2737, 0, 0.25]}, "method": {"name": "HSE06 supercell at one k-point, with the atoms held where r²SCAN left them after a search in PBEsol, and corrected for its size", "program": "VASP 6.6.1, with our DFT code for the band gap and the permittivities, and pydefect 0.10.1 for the correction"}, "notes": ["Charges from +1 to −1 were calculated, in a supercell of 80 atoms whose images lie 12.0 Å apart. There, at one mean-value k-point, away from Γ, VASP relaxed twelve defect structures with PBEsol, and then, with r²SCAN, the best at each charge that the defect held. A relaxation stops, often at its first step in the second functional, once it is predicted to gain under 4 meV more in the first or 8 meV in the second, and that gain is counted. One that runs out of steps may have up to 50 meV left. The size correction (after Kumagai and Oba) uses a static permittivity of 11.0. Of two sites it is on the one that is lowest at a charge of +1, by 0.39 eV in PBEsol. Its other charges were started only there, and on another site its levels may differ.", "Only the nearest neighbours are listed, so longer bonds may be left out.", "The remaining notes are on the crystal's structure and ground state.", "The gap in r²SCAN is typically 20 to 30% too narrow, by our tests."], "caution": "Some of these results are doubtful; see the notes after them.", "values": {"host_band_gap_eV": 2.24, "stable_charges": [1, 0, -1], "transition_levels": [{"charges": "+1/0", "above_valence_band_eV": 1.97, "below_conduction_band_eV": 0.27}, {"charges": "0/-1", "above_valence_band_eV": 2.13, "below_conduction_band_eV": 0.11}]}, "structure": {"cell": {"a": 12.011}, "sites": [["Mg", "48e", 0.1038, 0.1362, 0.6299], ["P", "8a", 0, 0, 0], ["P", "24d", 0.2737, 0, 0.25]], "relaxed_in": "r²SCAN", "starting_structure": "a measured one from the Crystallography Open Database"}, "ground_state": {"method": "r²SCAN", "program": "our DFT code", "energy_above_hull_meV_per_atom": 0, "magnetic_order": "none"}, "notes_on_the_results": {"notes": ["VASP then ran HSE06 on three of the defect's structures and on the perfect cell, with the atoms held. Those are the states that were stable in r²SCAN or might become so, and the hybrid hasn't tested any other charge. The valence-band top is the perfect cell's highest level, moved by r²SCAN's step from its k-point to the true top, and the gap of 2.2 eV is HSE06's by our DFT code.", "As the Fermi level rises through the gap, the defect's charge goes from +1 to 0, then −1. (+1/0) lies 1.97 eV above the valence-band top and 0.27 eV below the conduction-band bottom. (0/−1) lies 2.13 eV above the valence-band top and 0.11 eV below the conduction-band bottom.", "Counting from the valence-band top, the study from r²SCAN's energies, in the same gap, has (+1/0) at 1.99 eV.", "At a charge of +1, it has 4 Mg at 2.09 to 2.20 Å, where P had 6 Mg at 2.53 to 2.63 Å (of which 2 Mg are now 3.36 to 3.40 Å away). At a charge of 0, with one unpaired electron and 55% of the atoms' spin on one O, one Mg and one P, it has 4 Mg at 2.03 to 2.10 Å, where P had 6 Mg at 2.53 to 2.63 Å (of which 2 Mg are now 3.35 to 3.53 Å away), and lies 0.8 Å off the site. At a charge of −1, it has 4 Mg at 1.97 to 2.05 Å, where P had 6 Mg at 2.53 to 2.63 Å (of which 2 Mg are now 3.38 to 3.60 Å away), and lies 1.0 Å off the site.", "The charge 0 is stable by only 0.08 eV, which is within this method's error, so it may not be stable at all. The level (0/−1) lies so near the conduction-band bottom that the charge −1 may not be stable."], "on_the_method": {"known_error": "Twenty donors' levels were 0.13 eV from measured ones on average, but the eight deeper than 0.1 eV were 0.3 off and the worst 1.2."}}, "run_times": {"this_property": ["Our DFT code, r²SCAN single point (40 atoms, 3×3×3 k-mesh): 14 s on 4 vCPUs (AMD EPYC).", "Our DFT code, HSE06 single point (40 atoms, 3×3×3 k-mesh): 93 s on 32 vCPUs (AMD EPYC).", "Our DFT code, r²SCAN single point with band energies (40 atoms, 3×3×3 k-mesh, bands at 4 k-points): 8 s on 16 vCPUs (AMD EPYC).", "Our DFT code, r²SCAN DFPT Γ-point phonons, permittivity and Born charges with their ground state (40 atoms, 3×3×3 k-mesh, further k-points of its own for the field's response): 2.4 min on 16 vCPUs (AMD EPYC).", "pydefect, finite-size charge corrections, 13 runs: 2 to 4 s each on 4 vCPUs (AMD EPYC), summing to 37 s.", "Its runs, timed or not, include those on the perfect crystal, and the semilocal search for the defect's structures."]}}